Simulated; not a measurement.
{"material": "amorphous Si₃N₄", "defect": "interstitial Li", "method": "These results are calculated by density functional theory, in the hybrid HSE06 unless a key names another functional. The film is modelled by 6 periodic cells, with no surface, which were chosen from 32 for a low energy, a wide gap and few dangling bonds. First learned NEP potentials quenched them from the melt at about 20 K/ps and a chosen density, with springs against gas molecules, and the learned PET-MAD-S 1.6 annealed those. r²SCAN then aged each by keeping whichever of over 100 local disturbances lowered it, and r²SCAN+rVV10 relaxed it to zero stress. Plain r²SCAN then relaxed its atoms once more. Each site is a random hollow of a cell. The film only relaxes about the defect, and isn't melted or annealed with it, so an impurity that was there during growth may be bonded otherwise. The search can move the defect by a bond or more, and to another place at each charge. Our plane-wave PAW DFT code relaxed each charge at fixed volume and spin, first in r²SCAN (500 eV) from distorted starts and from the neighbouring charges' structures, and then in HSE06 (450 eV) from the best of those, at Γ. Spin–orbit coupling and zero-point motion are left out. Charged cells have Kumagai and Oba's correction, and vertical levels that of Gake et al., both in our own code, with the film's dielectric constants from perturbation theory in r²SCAN, at Γ in one to three of its cells.", "known_error": "In our tests, mostly on vacancies, H and main-group guests in oxides and nitrides, a site's thermodynamic level in HSE06 moved by 0.05 eV in VASP at the same structures (root mean square), by 0.2 in a cell four times as large, and by 0.2 with 60% more starts, which moved a mean of six sites by 0.1. Most hardly moved, and a few by 1 eV or more. Those starts moved HSE06's vertical levels by 0.4 eV, and formation energies in both HSE06 and r²SCAN by 0.2, apart from two sites in Si₃N₄. Where we compared them, HSE06's gaps of such cells lay from about 1.5 eV under measured ones (SiO₂ and AlN) to about 1 over (Nb₂O₅), so whether a level near an edge is in a real film's gap isn't settled.", "check_against_measurements": "We found no measured level of an identified defect in an amorphous nitride. In HSE06, eleven vertical levels in amorphous oxides were 0.9 eV from measured absorption, photoemission and detrapping energies (root mean square), which misses our bar of 0.6, though an absorption also has the attraction that these leave out. The error in a change was 1.2 eV, against 2.1 for predicting none. HSE06's thermodynamic levels in two silicate glasses failed against redox potentials in melts: under 80% of pairs were in order, and changes were worse than predicting none. A melt compensates each charge and these cells don't, and the errors follow the defect's charge, by about 1 eV for each unit.", "definitions": "A level is the Fermi level at which two relaxed charges are equal in energy, whatever barrier lies between them. A vertical level keeps the atoms of its first charge, and has no attraction between electron and hole. Each method's edges are its own highest filled and lowest empty levels of the same cell with nothing added. They can be tail states, and they and the film's own traps can lie on the miscoordinated atoms that a fast quench leaves. U is the level at which a charge gains an electron less that at which it loses one. It is given only at sites where every carrier is on or beside the defect, and the spin on the Li changes in both steps with no bond between anions made or broken, so its mean needn't be the difference of the mean levels. A carrier counts as spread if under about half of it lies in a sphere of 15 atoms' volume. So small a cell can't hold a shallow, hydrogen-like state. A state with no unpaired electron is spin-restricted. Each method has its own state of each charge, which is the lowest that it found, except that one with a spread carrier has to be 0.7 eV lower to count, and one with a carrier trapped elsewhere 0.5 eV. Charges that weren't tried can be lower, as the film itself can trap further carriers. A bond is any contact within 0.45 Å of the covalent radii's sum that no third atom bridges at over 80°. Formation energies have the Fermi level at the method's own valence edge, and exchange atoms with bcc Li. They leave out what the glass itself gained, where undoing the defect shows a gain. If the Li held all the change, its formal valence would be the charge. An atom's spin or share is that in its Voronoi cell.", "charges_tried": ["+1", "0"], "site": "6 of 6", "place_angstrom": [10.94, 2.76, 9.51], "the_host_cells_atoms_by_number_of_bonds_in_r2scan": {"N": {"2": 1, "3": 60, "4": 3}, "Si": {"4": 46, "5": 2}}, "structure_before_relaxing_made_from_the_r2scan_host": {"lattice_angstrom": [[10.866, -0.088, 0.295], [-0.088, 10.494, 0.04], [0.295, 0.04, 10.724]], "positions_angstrom": {"N1": [0.56, 8.47, 8.02], "N2": [6.77, 1.31, 4.65], "N3": [5.46, 4.02, 6.15], "N4": [11.08, 0.32, 6.67], "N5": [6.6, 5.44, 7.87], "N6": [0.58, 2.93, 6.94], "N7": [1.44, 10.17, 0.39], "N8": [7.88, 6.0, 10.3], "N9": [8.5, 2.17, 2.71], "N10": [9.16, 0.1, 4.57], "N11": [7.4, 5.54, 5.11], "N12": [8.8, 4.0, 6.97], "N13": [10.14, 1.67, 0.5], "N14": [2.56, 9.46, 6.2], "N15": [0.53, 8.18, 5.36], "N16": [10.78, 8.97, 2.85], "N17": [2.85, 3.93, 5.92], "N18": [7.27, 5.29, 2.46], "N19": [3.77, 9.6, 8.88], "N20": [6.74, 8.08, 8.52], "N21": [9.9, 2.83, 4.82], "N22": [2.49, 5.02, 10.79], "N23": [3.82, 8.86, 0.98], "N24": [2.73, 0.16, 2.77], "N25": [8.17, 10.1, 2.03], "N26": [4.64, 6.51, 2.17], "N27": [5.17, 9.72, 3.69], "N28": [9.37, 2.07, 8.68], "N29": [5.74, 4.02, 1.01], "N30": [5.74, 1.39, 2.04], "N31": [5.2, 10.49, 7.02], "N32": [3.22, 2.82, 1.86], "N33": [2.08, 2.42, 10.16], "N34": [2.97, 1.57, 7.5], "N35": [4.16, 4.04, 8.75], "N36": [0.48, 3.46, 2.01], "N37": [10.99, 0.88, 2.86], "N38": [0.36, 0.39, 8.91], "N39": [8.87, 3.8, 0.54], "N40": [10.94, 6.4, 10.22], "N41": [3.0, 8.14, 3.52], "N42": [2.31, 6.0, 8.01], "N43": [2.71, 6.46, 5.18], "N44": [4.73, 4.79, 3.91], "N45": [5.19, 7.09, 4.96], "N46": [8.89, 6.88, 6.83], "N47": [2.33, 7.55, 10.11], "N48": [9.02, 7.32, 1.6], "N49": [9.65, 6.61, 4.09], "N50": [7.03, 9.1, 5.88], "N51": [7.68, 1.71, 10.8], "N52": [6.64, 2.66, 8.36], "N53": [9.05, 9.47, 7.54], "N54": [0.88, 6.53, 1.98], "N55": [0.31, 5.39, 5.89], "N56": [9.08, 8.6, 9.98], "N57": [6.46, 8.27, 0.68], "N58": [6.57, 10.36, 9.38], "N59": [4.82, 1.87, 10.21], "N60": [4.96, 6.52, 9.99], "N61": [7.26, 7.85, 3.43], "N62": [4.25, 1.96, 4.33], "N63": [1.7, 2.18, 4.42], "N64": [8.2, 1.24, 6.52], "Si65": [0.89, 9.34, 6.56], "Si66": [2.95, 9.13, 10.43], "Si67": [10.32, 6.74, 5.67], "Si68": [1.88, 3.47, 0.88], "Si69": [6.73, 0.32, 6.06], "Si70": [2.07, 5.41, 6.33], "Si71": [3.76, 9.37, 2.68], "Si72": [5.75, 5.49, 5.22], "Si73": [10.85, 1.45, 8.01], "Si74": [4.27, 3.53, 5.05], "Si75": [6.41, 1.53, 9.67], "Si76": [9.79, 2.87, 1.7], "Si77": [5.62, 3.99, 7.84], "Si78": [1.17, 6.35, 0.41], "Si79": [3.48, 2.45, 9.13], "Si80": [1.11, 10.22, 2.11], "Si81": [9.62, 10.22, 3.07], "Si82": [3.46, 5.54, 9.41], "Si83": [9.39, 6.96, 10.65], "Si84": [1.24, 7.14, 8.8], "Si85": [5.44, 9.52, 8.44], "Si86": [6.53, 6.42, 9.26], "Si87": [8.01, 6.3, 3.68], "Si88": [8.48, 1.75, 4.43], "Si89": [5.54, 5.07, 2.37], "Si90": [2.92, 1.78, 3.28], "Si91": [7.44, 4.7, 0.83], "Si92": [7.69, 8.43, 1.91], "Si93": [6.12, 8.46, 4.52], "Si94": [4.84, 7.47, 0.77], "Si95": [11.19, 2.34, 3.77], "Si96": [7.95, 5.44, 6.74], "Si97": [9.18, 2.37, 10.31], "Si98": [10.43, 7.3, 2.68], "Si99": [4.79, 2.54, 1.08], "Si100": [10.35, 3.78, 6.24], "Si101": [3.87, 6.66, 3.83], "Si102": [8.17, 2.56, 7.61], "Si103": [7.41, 8.99, 9.97], "Si104": [7.93, 8.29, 7.11], "Si105": [7.45, 1.14, 1.7], "Si106": [10.16, 9.35, 8.9], "Si107": [2.25, 8.09, 5.03], "Si108": [3.48, 10.44, 7.3], "Si109": [5.49, 0.96, 3.66], "Si110": [2.04, 2.47, 6.17], "Si111": [0.99, 1.05, 10.33], "Si112": [9.46, 0.06, 6.2], "Li113": [10.94, 2.76, 9.51]}}, "gap_in_hse06_ev": 3.91, "gap_in_r2scan_ev": 3.02, "levels": [{"charges": "+1/0", "above_valence_edge_in_hse06_ev": 2.75, "below_conduction_edge_in_hse06_ev": 1.16, "above_valence_edge_in_r2scan_ev": 2.03, "notes_on_hse06": ["Here a carrier lies mainly on the film's atoms beyond the defect's first neighbours at charge 0, in a trap that the film has anyway or that the defect made."]}], "states_in_hse06": [{"charge": "+1", "unpaired_electrons": 0, "lowest_of_the_charges_tried_at_fermi_levels": "below 2.75 eV", "formation_energy_in_r2scan_ev": -2.52, "correction_included_in_hse06_ev": 0.29, "bonds_of_the_added_Li": "N at 2.20, N at 2.28, N at 2.41 Å", "unpaired_electrons_tried_in_either_method": [0], "starts": {"HSE06": 1, "r²SCAN": 8}, "largest_force_ev_per_angstrom": 0.014, "relaxed_positions_of_atoms_that_moved_over_0.15_angstrom": {"Li113": [11.66, 4.41, 9.37]}}, {"charge": "0", "unpaired_electrons": 1, "carriers": "some trapped elsewhere in the film", "lowest_of_the_charges_tried_at_fermi_levels": "above 2.75 eV", "formation_energy_in_r2scan_ev": -0.49, "bonds_of_the_added_Li": "N at 2.19, N at 2.27, N at 2.41 Å", "atoms_with_most_spin": [{"atom": "Si85", "spin": 0.56, "from_the_added_atom_angstrom": 6.7, "bonds": "N at 1.75, N at 1.78, N at 1.79 Å"}, {"atom": "N20", "spin": 0.13, "from_the_added_atom_angstrom": 5.8, "bonds": "Si at 1.72, Si at 1.74, Si at 1.74 Å"}, {"atom": "N19", "spin": 0.11, "from_the_added_atom_angstrom": 5.9, "bonds": "Si at 1.76, Si at 1.78, Si at 1.78 Å"}], "other_minima": [{"uncorrected_energy_over_this_in_hse06_ev": 0.32, "unpaired_electrons": 1}], "unpaired_electrons_tried_in_either_method": [1], "starts": {"HSE06": 2, "r²SCAN": 14}, "largest_force_ev_per_angstrom": 0.03, "relaxed_positions_of_atoms_that_moved_over_0.15_angstrom": {"N19": [3.6, 9.85, 8.92], "N20": [7.05, 7.88, 8.58], "N31": [5.12, 10.61, 7.01], "Si85": [5.25, 9.46, 8.38], "Li113": [11.68, 4.44, 9.37]}}]}